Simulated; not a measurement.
{"formula": "Sc3InN", "space_group": "Pm-3m", "property": "Bader charges", "method": {"name": "r²SCAN, with Bader's analysis of the density", "program": "our DFT code", "known_error": "In our tests on over 100 crystals, our DFT code's and VASP's mean charges of an element differed by 0.01 e in the median, and by about 0.3 e at most, in perchlorates, where our DFT code's match a calculation with all the electrons."}, "notes": ["A Bader charge is not an oxidation state: in a salt it's usually smaller, and in an alloy it also counts how the atoms share the space.", "Our own script averages the atoms' charges, and gives any maximum of the density on a bond between two like atoms of a non-metal or metalloid to those atoms.", "Electrons between the atoms, as in an electride, count as an atom's unless the density has a maximum there."], "structure": {"cell": {"a": 4.455}, "sites": [["Sc", "3c", 0, 0.5, 0.5], ["In", "1a", 0, 0, 0], ["N", "1b", 0.5, 0.5, 0.5]], "relaxed_in": "r²SCAN", "starting_structure": "a measured one from the Crystallography Open Database"}, "values": {"mean_charges_e": {"Sc": 1.48, "In": -2.35, "N": -2.08}, "mean_basin_volumes_Å3": {"Sc": 11.9, "In": 37.9, "N": 14.9}}, "ground_state": {"method": "r²SCAN", "program": "our DFT code", "energy_above_hull_meV_per_atom": 0, "magnetic_order": "none"}, "run_times": {"this_property": ["Our DFT code, r²SCAN single point with Bader charges (5 atoms, 11×11×11 k-mesh): 9 s on 4 vCPUs (AMD EPYC)."]}}